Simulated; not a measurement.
{"formula": "BiFeO(AsO4)", "space_group": "P-1", "property": "electric field gradients and quadrupole couplings", "method": {"name": "r²SCAN+U (U = 2.5 eV on Fe)", "program": "dft", "known_error": "In our tests on 74 crystals, none a known magnet or with a U, 83 quadrupole couplings lay typically 10% from the measured ones, but small ones can be far off, and in four salts with nearly degenerate d orbitals Fe's Mössbauer splittings were mostly 1.6 to 3 times too large."}, "notes": ["The gradients are for atoms at rest. Vzz is the tensor's principal value of largest size. A coupling is the size of eQVzz/h, for the isotope's tabulated quadrupole moment Q (Stone, IAEA, INDC(NDS)-0833, 2021, and for Bi arXiv:2503.19488). A site's number counts its element's sites in the structure's order. The gradients are calculated with harder PAW data than usual, which can change the gradients at elements other than Bi by about a tenth.", "Spin–orbit coupling is left out, which can move the gradients at and beside Bi. In our tests it moved some heavy elements' by next to nothing, and Bi's in Bi₂Se₃ by over half.", "The gradients are those of the magnetic state, whose order, uneven filling of the orbitals or slight distortion can give a site a gradient or an asymmetry that the structure's symmetry forbids. Where it makes a site's atoms differ, the largest is given. An NQR line leaves out the hyperfine field of that order, which would split it.", "The remaining notes are on the crystal's structure and ground state.", "In our tests on oxides, the gap in r²SCAN with a U missed measured ones by 0.5 eV on average, and was about as often too wide as too narrow.", "With spin–orbit coupling a gap in r²SCAN+U is usually too narrow, so it needn't be nearer the real one than the gap without.", "r²SCAN+U can choose the wrong magnetic order, or give one to a crystal that really has none."], "caution": "Some of these results are doubtful; see the notes after them.", "values": {"sites": {"Bi": {"Vzz_1e21_V_per_m2": -72.7, "asymmetry": 0.43, "Vzz_axis": "towards a neighbouring O", "isotope": "209Bi", "quadrupole_coupling_size_MHz": 742, "highest_NQR_line_MHz": 122}, "Fe": {"Vzz_1e21_V_per_m2": 17.4, "asymmetry": 0.18}, "As": {"Vzz_1e21_V_per_m2": -3.5, "asymmetry": 0.77, "isotope": "75As", "quadrupole_coupling_size_MHz": 26.3, "highest_NQR_line_MHz": 14.4}, "O1": {"Vzz_1e21_V_per_m2": 12.6, "asymmetry": 0.56, "isotope": "17O", "quadrupole_coupling_size_MHz": 7.83, "highest_NQR_line_MHz": 2.23}, "O2": {"Vzz_1e21_V_per_m2": 12.3, "asymmetry": 0.54, "isotope": "17O", "quadrupole_coupling_size_MHz": 7.62, "highest_NQR_line_MHz": 2.18}, "O3": {"Vzz_1e21_V_per_m2": 5.44, "asymmetry": 0.81, "isotope": "17O", "quadrupole_coupling_size_MHz": 3.37, "highest_NQR_line_MHz": 0.918}, "O4": {"Vzz_1e21_V_per_m2": 13.0, "asymmetry": 0.39, "isotope": "17O", "quadrupole_coupling_size_MHz": 8.08, "highest_NQR_line_MHz": 2.36}, "O5": {"Vzz_1e21_V_per_m2": 12.1, "asymmetry": 0.34, "isotope": "17O", "quadrupole_coupling_size_MHz": 7.47, "highest_NQR_line_MHz": 2.19}}}, "structure": {"cell": {"a": 5.256, "b": 6.878, "c": 6.938, "alpha": 109.02, "beta": 96.73, "gamma": 109.12}, "sites": [["Bi", "2i", 0.0846, 0.0211, 0.2571], ["Fe", "2i", 0.3282, 0.7241, 0.8684], ["As", "2i", 0.3521, 0.6171, 0.3183], ["O", "2i", 0.089, 0.3732, 0.278], ["O", "2i", 0.2297, 0.7276, 0.1597], ["O", "2i", 0.2703, 0.0538, 0.0091], ["O", "2i", 0.3573, 0.4102, 0.7393], ["O", "2i", 0.429, 0.7906, 0.5756]], "relaxed_in": "r²SCAN+U (U = 2.5 eV on Fe)", "starting_structure": "a calculated one from the Open Quantum Materials Database"}, "ground_state": {"method": "r²SCAN+U", "program": "dft", "energy_above_hull_meV_per_atom": 12, "magnetic_order": "antiferromagnetic"}, "notes_on_the_results": {"notes": ["By Löwdin's projections, Bi's p orbital along the axis of Vzz holds 0.68 electrons, and the two across it 0.49 each on average. These counts move charge from anions to cations, so they compare only between sites with like neighbours, and to about 0.03 electron. In our tests an imbalance of under 0.2 electron followed the gradient poorly.", "Where the asymmetry is near 1, Vzz's sign and axis say little.", "The remaining notes are on the crystal's structure and ground state.", "The electrons with a U may settle in several states, and this is the lowest that a search found in this cell.", "The ground state's band edges weren't searched for again with spin–orbit coupling, so its gap with that may be too wide."]}, "run_times": {"this_property": ["r²SCAN+U single point with electric field gradients (32 atoms, 105 k-points, spin-polarised, 800 eV cutoff): 2.3 min on 16 vCPUs (AMD EPYC).", "r²SCAN+U single point (32 atoms, 105 k-points, spin-polarised): 72 s on 16 vCPUs (AMD EPYC).", "Together these used 56 vCPU-minutes."]}}